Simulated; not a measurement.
{"formula": "CoAs2", "space_group": "Pnnm", "property": "optical response and colour of a metal", "method": {"name": "r²SCAN", "program": "dft", "known_error": "In our tests on 21 metals, its reflectance near 633 nm missed the measured one by 4 percentage points in the median, but by 19 to 28 in copper, TiN and AuAl₂, and in an earlier test by 38 in VN."}, "notes": ["The spectrum is that of independent particles, without local fields or spin–orbit coupling. The free electrons' damping isn't calculated, but taken as 0.1 eV. The transitions between bands are smeared by 0.1 eV, and their lifetimes, which would smooth peaks and dips, are left out.", "A reflectance is a flat surface's at normal incidence, and the colour is that of its mirror reflection in daylight. They and ε are means over polarisations. The film is free-standing and has that mean ε, and the sunlight is AM1.5G. The sphere is far smaller than the wavelength, and a value for a range is a mean over photon energy.", "The lowest plasmon is taken as the first energy at which ε₁ rises through zero with an ε₂ under 2, or under 5 if that zero is sharp. The strongest peak of energy loss can lie far higher.", "The remaining notes are on the crystal's structure and ground state.", "A measured crystal that otherwise matches it is reported with a distortion to a lower symmetry, which the calculated one lacks.", "A real form can lie above another if it is made at high pressure or temperature. DFT can also misrank two forms, as r²SCAN puts rutile above anatase, and hcp Co above bcc.", "r²SCAN puts the magnetic metals Cr, Fe and Co too low in energy beside many of their compounds, so one that has been made can seem unstable, most of all where that element is among its competing phases."], "structure": {"cell": {"a": 5.068, "b": 5.857, "c": 3.103}, "sites": [["Co", "2a", 0, 0, 0], ["As", "4g", 0.1874, 0.3655, 0]], "relaxed_in": "r²SCAN", "starting_structure": "a calculated one from the Materials Project"}, "values": {"unscreened_plasma_energy_of_free_electrons_eV": 3.15, "least_unscreened_plasma_energy_over_polarisations_eV": 2.2, "polarisation_of_plasmon_and_onset": "along c", "lowest_plasmon_eV": 0.92, "interband_onset_eV": null, "width_of_clear_window_above_plasmon_eV": 0.04, "reflectance_percent": {"450 nm": 56, "550 nm": 48, "633 nm": 46, "650 nm": 46}, "permittivity_at_633_nm": {"ε1": 20, "ε2": 14}, "interband_ε2": {"0.5 eV": 2.1, "0.75 eV": 0.57, "1 eV": 5.0, "1.25 eV": 10, "1.5 eV": 10, "2 eV": 13, "3 eV": 27, "5 eV": 12}, "colour_CIELAB": {"L*": 75, "a*": 0, "b*": -7, "C*": 7}, "sunlight_absorbed_by_an_opaque_piece_percent": 53, "daylight_through_a_10_nm_film_percent": 22, "width_of_hyperbolic_range_eV": 0.37, "absorption_of_a_small_sphere_in_water_um2_per_um3": {"400 to 700 nm": 5.3, "700 to 1350 nm": 2.5}, "mean_interband_ε2_from_800_to_2500_nm": 5.6}, "ground_state": {"method": "r²SCAN", "program": "dft", "energy_above_hull_meV_per_atom": 20, "magnetic_order": "none"}, "notes_on_the_results": {"notes": ["The free electrons' plasma energy is 3.15 eV (2.2 along a, 2.2 along b and 4.5 along c). The plasmon is given for light polarised along c, where the crystal conducts best. With the transitions between bands, the lowest plasmon lies at 0.92 eV, where that polarisation's ε₁ rises through zero and ε₂, with the free electrons' part, is 3.1. With such a loss a zero counts only if its width is under a fifth of its energy, and this one's width is 0.10 eV, which depends on the assumed damping. By axis, the lowest plasmons are: none under 8 eV (a zero at 0.47 eV is too damped) along a, none under 8 eV (a zero at 0.44 eV is too damped) along b and 0.92 eV along c.", "Up to 8 eV, the mean ε₂ of the transitions between bands has a local peak of 31 at 2.8 eV. For light polarised along c, the ε₂ of the transitions between bands is already over 1 at 0.3 eV, the lowest energy that is looked at, so no onset is given. But it falls under 1 higher up. Counting only energies below 5 eV, it stays there longest from 0.54 eV, and that stretch ends at 0.96 eV. It stays under 1 from the plasmon up to 0.96 eV, which is a clear window of 0.04 eV, less than the transitions are smeared by.", "At 633 nm, depending on the polarisation, it reflects 45% along a, 49% along b and 43% along c, a contrast of 6 points.", "Between 0.5 and 5 eV, a small sphere of it in water absorbs with its most prominent peak at 0.87 eV, where its cross-section for each volume is 9.5 μm² per μm³ and ε is −3.2 + 3.3i for the polarisation that absorbs most. By 5 eV that cross-section has risen further, to 42. The sphere's plasmon needs ε₁ near −3.5 and a small ε₂.", "From 0.49 eV to 0.86 eV the crystal is hyperbolic: ε₁ is negative for one polarisation and positive for another, and in both larger in size than ε₂. The loss matters least at 0.58 eV, where ε is 7.7 + 5.3i along a, 11 + 3.1i along b and −37 + 11i along c. Its lower end is set by the positive ε₁, and just beyond it ε is 3.9 + 5.0i along b. Its upper end is set by the negative ε₁, and just beyond it ε is −3.2 + 3.3i along c.", "The remaining notes are on the crystal's structure and ground state.", "The crystal lies 20 meV per atom above another structure of this formula, a measured one (COD 9009908) in space group P2_1/c."]}, "run_times": {"this_property": ["r²SCAN single point with independent-particle optics (6 atoms, 600 k-points, 39 empty bands): 21 min on 4 vCPUs (AMD EPYC)."]}}